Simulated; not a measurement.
{"formula": "Tl2PaTe3", "space_group": "C2/m", "property": "effective masses", "method": {"name": "r²SCAN+rVV10 without spin–orbit coupling or phonons, as the bare bands' conductivity masses, averaged over each edge's carriers at 300 K", "program": "The DFT code and BoltzTraP2 26.3.1"}, "notes": ["A carrier's mass is the harmonic mean over directions.", "The distance to the next band is the least at one k-point, among the states within 0.1 eV of the edge.", "The moments are held in their order, which a real crystal may have lost at 300 K. Another order, even of nearly the same energy, can halve or double a heavy mass.", "Values are capped at 50 mₑ. A heavier mass is only rough, and the interpolation's noise can make it far too light.", "In reality an actinide's 5f bands are much changed by spin–orbit coupling and by correlation, which are left out, so the figures for any edge that is made of them are only a rough guide.", "Coordinates of k are in the reciprocal axes of the conventional cell.", "The remaining notes are on the crystal's structure and ground state.", "Few compounds of Pa have been made, so a missing competing phase is likelier than usual.", "A partly filled 5f shell has several states in r²SCAN, and a calculation can end in one that is up to 0.1 eV per atom above the lowest, with another gap and another ranking of the magnetic orders.", "The ground state leaves out spin–orbit coupling, which may narrow or close its gap.", "With moments on an open 5f shell, the gap in r²SCAN+rVV10 was typically one to two thirds of HSE06's in our tests, both without spin–orbit coupling, which may narrow them.", "r²SCAN+rVV10 can choose the wrong magnetic order, or give one to a crystal that really has none."], "caution": "Some of these results are doubtful; see the notes after them.", "values": {"electron_mass_mₑ": 6.4, "electron_masses_by_direction_mₑ": {"along a": 4.4, "normal to the ab plane": 7.5, "along b": 9.2}, "electron_density_of_states_mass_mₑ": 9.2, "effective_density_of_conduction_states_at_300_K_per_cm3": 7e+20, "conduction_bottom_at": "zone-boundary point k = (0.5, 0.5, −0.5)", "distance_to_the_next_conduction_band_of_its_spin_eV": 0.0, "hole_mass_mₑ": "over 50", "hole_masses_by_direction_mₑ": {"at 5° from a": "over 50", "along b": "over 50", "at 5° from the normal to the ab plane": "over 50"}, "hole_density_of_states_mass_mₑ": 28, "effective_density_of_valence_states_at_300_K_per_cm3": 3.8e+21, "valence_top_at": "zone-boundary point k = (0, 1, 0.5)", "distance_to_the_next_valence_band_of_its_spin_eV": 0.43}, "structure": {"cell": {"a": 8.003, "b": 13.65, "c": 8.353, "beta": 107.88}, "sites": [["Tl", "2a", 0, 0, 0], ["Tl", "2d", 0, 0.5, 0.5], ["Tl", "4g", 0, 0.3458, 0], ["Pa", "4h", 0, 0.1691, 0.5], ["Te", "4i", 0.21, 0, 0.7134], ["Te", "8j", 0.2414, 0.1812, 0.2712]], "relaxed_in": "r²SCAN+rVV10", "starting_structure": "a calculated one from the Alexandria database"}, "ground_state": {"method": "r²SCAN+rVV10", "program": "dft", "energy_above_hull_meV_per_atom": 0, "magnetic_order": "antiferromagnetic"}, "notes_on_the_results": {"notes": ["The valence band comes within 0.02 eV of its top at the zone-boundary point k = (0.5, 0.5, −0.5) too.", "Holes, whose edge lies at the zone-boundary point k = (0, 1, 0.5): 490 mₑ at 5° from a, 690 along b and 2200 at 5° from the normal to the ab plane, with a harmonic mean of 770. Their band comes within 0.02 eV of that edge at the zone-boundary point k = (0.5, 0.5, −0.5), where the gap counts as direct. Their density-of-states mass, with all bands and valleys, is 28.3 mₑ. At the edge's own wavevector, the next band of its spin lies 1.04 eV lower. Among the states within 0.1 eV of the edge, that vertical distance falls to about 0.43 eV.", "HSE06 puts the valence top at zone-boundary point k = (0, 0, 0.5), so the holes' masses may differ from these.", "The gap of these bands, 0.85 eV, is well under HSE06's, 1.75, so their edges may be other states than the real ones, or have other shapes.", "The remaining notes are on the crystal's structure and ground state.", "The ground state's moments on protactinium are the spins alone, without the orbital moments that spin–orbit coupling brings. The real moments on protactinium, and their order, may be quite different, or they may vanish."], "on_the_method": {"known_error": "We have no test on magnets or on bands as narrow as its electrons' and holes', whose masses depend strongly on the functional, and whose real carriers often hop as small polarons."}}, "run_times": {"this_property": ["r²SCAN+rVV10 single point with band energies, 6 runs (12 atoms, 100 k-points, spin-polarised): from 32 s (bands at 46 k-points) to 2.3 min (bands at 320 k-points) on 16 vCPUs, summing to 7.9 min.", "BoltzTraP2, band interpolation and Boltzmann transport (12 atoms, 12 bands, 320 irreducible k-points): 12 s on 4 vCPUs (AMD EPYC).", "Together these used 2.1 vCPU-hours."]}}